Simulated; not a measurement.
{"formula": "Ba2CaPt4In3", "space_group": "P-4m2", "property": "relaxed structure and formation energy", "method": {"name": "r²SCAN", "program": "our DFT code", "known_error": "On alloys and other crystals with few anions or none in our tests, it missed measured formation enthalpies by 0.05 eV per atom and volumes by 1.5% on average. Its competing phases and elements may have used any of our builds. Put on one zero, their energies agreed within 0.13 meV per atom in nine of ten, but about one magnetic run in fifty ended in another state."}, "notes": ["A learned potential took the relaxation's first steps, and DFT finished it. No distortion of lower symmetry was looked for, except any that an order of spins or orbitals brings, so the crystal may be unstable against one.", "The values with spin–orbit coupling rest on a further run, with no atom moved. All the others leave it out. In our tests on six compounds, our DFT code and VASP differed by 0.01 eV per atom on average in the coupling's effect on the formation energy.", "The hull is built from a list of measured and predicted phases of these elements, in the same method. Most of those were relaxed by a learned potential and then loosely by DFT, which in a few left the potential's cell as it was.", "In our tests the cohesive energies of 22 transition metals missed by 0.4 eV per atom on average, and a compound carries its elements' errors in proportion.", "The states at the Fermi level are averaged over about 0.1 eV.", "A label such as Pt1 counts that element's sites, in the structure's order.", "The formation energy is relative to bcc Ba, fcc Ca, fcc Pt and tetragonal In.", "Our list of phases has no other structure of this formula, so none was compared."], "values": {"formation_energy_eV_per_atom": -0.817, "energy_above_hull_meV_per_atom": 62, "cohesive_energy_eV_per_atom": 4.42, "band_gap_eV": 0.0, "states_at_fermi_level_per_eV_per_atom": 0.55, "unenhanced_sommerfeld_coefficient_mJ_per_K2_per_mol_of_atoms": 1.3, "density_g_per_cm3": 9.43, "volume_Å3_per_atom": 25.34, "magnetic_order": "none", "formation_energy_with_spin_orbit_eV_per_atom": -0.778, "band_gap_with_spin_orbit_eV": 0.0, "states_at_fermi_level_with_spin_orbit_per_eV_per_atom": 0.56, "dimensions_of_bonding": 3, "is_polar": false, "nearest_neighbours_Å": {"Pt–In": 2.7, "Ca–Pt": 2.86, "Ba–Pt": 3.5}, "neighbours": {"Ba": "8 Pt (4 at 3.50 and 4 at 3.67 Å), 7 In (4 at 3.61, 1 at 3.83 and 2 at 3.85 Å) and 2 Ca at 3.85 Å", "Ca": "4 Pt at 2.86 Å, 4 In at 3.37 Å and 4 Ba at 3.85 Å [distorted cuboctahedron]", "Pt1 and Pt2": "4 In at 2.70 Å, 4 Pt at 3.37 Å and 4 Ba at 3.50 Å", "Pt3": "3 In (1 at 2.73 and 2 at 2.86 Å), 2 Ca at 2.86 Å and 4 Ba at 3.67 Å", "In1": "4 Pt at 2.86 Å, 4 Ca at 3.37 Å and 4 Ba at 3.85 Å [distorted cuboctahedron]", "In2": "5 Pt (4 at 2.70 and 1 at 2.73 Å) and 5 Ba (4 at 3.61 and 1 at 3.83 Å)"}, "lowest_mixture_of_other_formulas": [{"formula": "Ba3Pt4In4", "space_group": "Immm", "share_of_atoms": 0.66, "formation_energy_eV_per_atom": -0.833, "structure_is_from": "OQMD"}, {"formula": "CaPtIn", "space_group": "Pnma", "share_of_atoms": 0.18, "formation_energy_eV_per_atom": -0.944, "structure_is_from": "the Materials Project"}, {"formula": "CaPt2", "space_group": "Fd-3m", "share_of_atoms": 0.12, "formation_energy_eV_per_atom": -1.024, "structure_is_from": "the Materials Project"}, {"formula": "BaPt", "space_group": "P6_3/mmc", "share_of_atoms": 0.04, "formation_energy_eV_per_atom": -0.893, "structure_is_from": "the Materials Project"}], "energy_above_that_mixture_meV_per_atom": 62}, "structure": {"cell": {"a": 4.765, "c": 11.16}, "sites": [["Ba", "2g", 0, 0.5, 0.2708], ["Ca", "1a", 0, 0, 0], ["Pt", "1c", 0.5, 0.5, 0.5], ["Pt", "1d", 0, 0, 0.5], ["Pt", "2g", 0, 0.5, 0.8587], ["In", "1b", 0.5, 0.5, 0], ["In", "2g", 0, 0.5, 0.6141]], "relaxed_in": "r²SCAN", "before_relaxation": {"source": "a calculated one from the Alexandria database", "space_group": "P-4m2", "cell": {"a": 4.789, "c": 11.308}, "sites": [["Ba", "2g", 0, 0.5, 0.2714], ["Ca", "1a", 0, 0, 0], ["Pt", "1c", 0.5, 0.5, 0.5], ["Pt", "1d", 0, 0, 0.5], ["Pt", "2g", 0, 0.5, 0.8587], ["In", "1b", 0.5, 0.5, 0], ["In", "2g", 0, 0.5, 0.6159]]}}, "notes_on_the_results": {"notes": ["No lower state came from starting with parallel spins."]}, "run_times": {"relaxation_and_ground_state": ["The learned potential PET-MAD, first guess at the structure, which DFT may not use (10 atoms): 14 s on 4 vCPUs (Intel Xeon).", "Our DFT code, r²SCAN single point, 5 runs (10 atoms): from 12 s (128 k-points, light settings) to 27 s (384 k-points) on 4 vCPUs (AMD EPYC), summing to 93 s.", "Our DFT code, r²SCAN relaxation (10 atoms, 144 k-points, 5 steps): 37 s on 4 vCPUs (AMD EPYC).", "Our DFT code, r²SCAN single point with band energies (10 atoms, 192 k-points, bands at 101 k-points): 18 s on 16 vCPUs (AMD EPYC).", "Our DFT code, r²SCAN single point with density of states (10 atoms, 72 k-points, 576-point k-mesh for the density of states): 35 s on 4 vCPUs (AMD EPYC).", "Our DFT code, r²SCAN+SOC single point with density of states (10 atoms, 72 k-points, 576-point k-mesh for the density of states): 35 s on 16 vCPUs (AMD EPYC).", "Together these used 26 vCPU-minutes."]}}